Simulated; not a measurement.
{"step": "Ti(N(CH3)2)(Cp)* → Ti(Cp)* + N(CH3)2*", "abbreviations": {"Cp": "cyclopentadienyl, C5H5"}, "face": "TiN(100)", "about": "Part of a network of reactions for the thermal atomic layer deposition of TiN on itself. The slab was cut from the crystal at rev-vdW-DF2's lattice (a = 4.230 Å), and is 6.4 Å thick, with its lowest 50% of atoms held and N and Ti outermost. In rev-vdW-DF2 it had the lowest surface energy of 6 endings with the film's own formula, of 6 low-index faces that aren't polar, each in its smallest cell. In rev-vdW-DF2's tests of this slab with Cl, CO and an adatom, a finer k-mesh than the energies' moved an energy of adsorption by up to 0.03 eV (1.4%), a wider cell (where the site was the same) by 0.010 eV (0.5%), and more held layers by 0.12 eV (6.2%), where the percentages are of those energies' mean size. Its low work function can bring the program's warning of density in the vacuum, but 7.5 Å more vacuum moved the energies of NH₃, NH₂ and Br by under 0.001 eV (0.1% of their binding). Vibrations are taken on a rigid slab, so by the reduced mass the stretch of a bond to one of its N, other than H's, can be a quarter or more too low.", "method": "Plane-wave PAW DFT in our DFT code. rev-vdW-DF2 made the structures and vibrations, from starts that learned potentials proposed, and r²SCAN+rVV10, optB88-vdW and RPBE are single points on those structures. optB88-vdW is close kin to rev-vdW-DF2, so their agreement shows little, and RPBE has no dispersion, so it binds large fragments too weakly. A star marks what is adsorbed. Each fragment is alone in its cell on a clean face, where a film that grows is crowded and rough. Energies are electronic, with no zero-point energy unless they say so. The slab is Ti48N48, with its lowest 48 atoms held, in a cell of 1.07 nm² by 25 Å, with a dipole correction. Its k-mesh is 2×2 shifted for structures and 3×3 for energies, which are extrapolated from a Gaussian smearing of 0.2 eV. Each energy had a search for lower electronic states. rev-vdW-DF2's also tested for a magnet, and the other methods have spin only where it found one. Wavenumbers are with the slab held still, so by the reduced mass the stretch of a bond to one of its atoms is too low, by up to about half where that atom is much the lighter. Reactants and products are each at their lowest found, and apart, from runs that aren't among those timed here. Atoms count as bonded within 1.22 times the sum of their covalent radii plus 0.1 Å, and hollows of different stacking aren't told apart.", "search": "The learned potential PET-MAD began 18 scans and 40 guesses with the bonds half made, and refined the lowest, which it also tried at 24 other places. Another learned potential climbed from 32 copies of the lowest tops. DFT tried 4 of the lowest paths, and a lower one may exist. Moves between sites and conformers are taken to be faster than the step. One calculator jumped between all these structures, which is the likely cause of any warning on its trajectory's energy.", "known_errors": ["Against 15 barriers of small molecules on Ru, Rh, Ir and NiAl, derived from measurements (three are those of functionals that match molecular beams, one of them RPBE), the mean absolute error was 0.41 eV (46% of the mean size) in rev-vdW-DF2, 0.50 (55%) in r²SCAN+rVV10, 0.35 (39%) in optB88-vdW and 0.16 (18%) in RPBE. On average rev-vdW-DF2 put the 7 from the gas 0.56 eV (77%) too low, the 5 splittings on the surface 0.29 eV (31%) too low and the 3 recombinations 0.28 eV (22%) too high. In rev-vdW-DF2, 29 differences between them of over 0.2 eV (0.87 on average) were 58% off, and 86% had the right sign. So rev-vdW-DF2 missed our pass mark (0.2 eV and 25%, with differences under 50% off and 85% right in sign). RPBE met it. Trends between faces are barely tested. No measured case had a halogen, a precursor or a large ligand, or was on Mo or a silicide.", "In all 26 whole reactions that were checked against tabulated enthalpies (of metal halides, carbonyls and RuO₄), all four methods put the way from the gaseous precursor to the film too far uphill, by a mean 1.6 to 1.9 eV a molecule (47% to 57% of the mean size). Their spread doesn't show this error, and how it's shared among the steps is unknown.", "A random 162 steps were searched again on PET-MAD alone, about three times as hard and from another seed. In rev-vdW-DF2 its top was over 0.1 eV lower (about 14% of a typical barrier) in 24, and that much higher in 11. Only 10 of the lower ones were converged saddles that lead to the products, and those were at most 0.5 eV lower.", "As a test of the program alone, VASP made r²SCAN+rVV10 single points on the same structures for 1099 steps of smaller fragments without spin. Its barriers differed from our DFT code's by a mean 0.004 eV (0.6% of their mean size), and by at most 0.03."], "outcome": "The top is a saddle that was converged on DFT's forces, with a negative curvature along its mode. DFT relaxations from its two sides gave the structures before and after it. Those could stop at 0.05 eV/Å, so either may be a shelf and no true minimum.", "top_above_the_reactants_eV": {"rev-vdW-DF2": 1.81, "r²SCAN+rVV10": 1.76, "optB88-vdW": 1.77, "RPBE": 1.51, "range": "0.30 eV, 18% of their mean size (0.05 eV without RPBE)"}, "reaction_energy_eV": {"rev-vdW-DF2": 1.58, "r²SCAN+rVV10": 1.46, "optB88-vdW": 1.55, "RPBE": 0.91, "range": "0.67 eV, 49% of their mean size (0.12 eV without RPBE)", "signs": "agree"}, "rates": {"about": "By transition-state theory, at kT/h over the highest in free energy of the top and the two sides, with no tunnelling, diffusion or count of equivalent paths. Where two fragments meet, a constant is per site, and is to be multiplied by both coverages. The adsorbate's atoms vibrate harmonically on a rigid slab, with imaginary modes and those under 50 cm⁻¹ raised to that, which understates the entropy of what is loosely bound.", "°C": [200, 300, 400], "forward": {"rev-vdW-DF2_zero_point_change_to_the_top_eV": -0.04, "rev-vdW-DF2_prefactor_over_the_top_at_300_°C_per_s": "2.4e+13", "log10_rate_constant_per_s": {"rev-vdW-DF2": [-5.5, -2.2, 0.2], "r²SCAN+rVV10": [-5.0, -1.8, 0.5], "optB88-vdW": [-5.1, -1.9, 0.4], "RPBE": [-2.3, 0.5, 2.4], "range": [3.2, 2.7, 2.2], "range_without_RPBE": [0.5, 0.4, 0.3]}}, "backward": {"rev-vdW-DF2_zero_point_change_to_the_top_eV": -0.01, "rev-vdW-DF2_prefactor_over_the_top_at_300_°C_per_s": "8.9e+11", "log10_rate_constant_per_s": {"rev-vdW-DF2": [9.6, 10.0, 10.3], "r²SCAN+rVV10": [8.8, 9.3, 9.7], "optB88-vdW": [9.7, 10.1, 10.4], "RPBE": [5.6, 6.7, 7.5], "range": [4.1, 3.4, 2.9], "range_without_RPBE": [0.9, 0.8, 0.7]}}}, "in_rev-vdW-DF2": {"apart": {"Ti(N(CH3)2)(Cp)*": "Ti to 1 N and 4 Ti; N to 1 Ti", "Ti(Cp)*": "Ti to 1 N and 4 Ti", "N(CH3)2*": "N to 1 Ti"}, "along_the_path": {"before": {"eV_against_the_top_on_the_structures_mesh": -1.82, "parting_Ti1–N6_Å": 2.07, "bonded": "Ti to 1 N and 4 Ti; N to 1 Ti"}, "top": {"eV_against_the_top_on_the_structures_mesh": 0.0, "parting_Ti1–N6_Å": 4.26, "bonded": "Ti to 2 N and 2 Ti; N to 1 Ti"}, "after": {"eV_against_the_top_on_the_structures_mesh": -0.21, "parting_Ti1–N6_Å": 4.92, "bonded": "Ti to 1 N and 4 Ti; N to 1 Ti"}}, "at_the_top": {"bonds_to_the_slab_Å": {"Ti1–N(s)": [1.98, 2.6], "Ti1–Ti(s)": [2.6, 2.65], "N6–Ti(s)": [2.01]}, "own_bonds_Å": {"C2–N6": 1.45, "N6–C7": 1.45, "Ti1–C11": 2.37, "Ti1–C13": 2.35, "C11–C13": 1.42, "Ti1–C15": 2.34, "C13–C15": 1.42, "Ti1–C17": 2.35, "C15–C17": 1.43, "Ti1–C19": 2.37, "C11–C19": 1.42, "C17–C19": 1.43}, "bader_charge_e": 0.05, "bader_charges_e": {"Ti1": 1.19, "C2": 0.34, "N6": -1.07, "C7": 0.33, "C11": -0.16, "C13": -0.17, "C15": -0.17, "C17": -0.17, "C19": -0.15}, "work_function_eV": {"clean": 3.17, "with_it": 3.5}, "d_band_centre_of_the_bonded_atoms_when_clean_eV": 0.79, "moment_of_the_cell_μB": 1.42, "largest_move_of_a_slab_atom_Å": 0.32, "wavenumbers_cm-1": "15 46 56 56 73 93 97 145 169 200 211 274 283 294 337 345 390 517 593 596 748 758 763 824 828 850 860 932 997 1000 1031 1047 1050 1055 1085 1108 1134 1196 1246 1341 1349 1362 1386 1411 1415 1416 1424 1433 1443 2679 2696 2872 2875 2972 3000 3112 3116 3129 3136 3148", "structure_Å": "Ti1 0.00 0.00 1.79; C2 4.29 0.59 2.84; H3 5.26 1.11 2.63; H4 3.48 1.26 2.53; H5 4.25 0.46 3.94; N6 4.20 -0.68 2.15; C7 5.12 -1.62 2.74; H8 5.04 -1.64 3.84; H9 4.95 -2.64 2.36; H10 6.19 -1.34 2.51; C11 0.83 0.26 4.00; H12 1.57 1.02 4.24; C13 -0.58 0.43 4.03; H14 -1.11 1.34 4.30; C15 -1.18 -0.80 3.65; H16 -2.24 -1.00 3.57; C17 -0.13 -1.74 3.37; H18 -0.26 -2.77 3.07; C19 1.11 -1.07 3.59; H20 2.10 -1.47 3.40; Ti(s) 1.45 1.08 -0.15; Ti(s) -0.38 -1.68 -0.15; N(s) -0.70 0.55 0.03; N(s) 1.67 -1.06 0.10; Ti(s) 3.85 -0.70 0.17"}}, "doubts": ["Some of these results are doubtful; see the notes after them."], "notes_on_the_results": {"doubts": ["On a rigid slab the saddle has no imaginary mode, so its lowest one is left out of the rates."]}, "run_times": ["a search for a fragment's poses with the learned potential PET-MAD (116 atoms): 747 s on 16 vCPUs (Intel Xeon).", "a search for a step's saddles with the learned potential PET-MAD (116 atoms): 2,342 s on 16 vCPUs (AMD EPYC).", "rev-vdW-DF2 search for a saddle and its ends in our DFT code, with the learned potential PET-MAD choosing the steps, 2 runs (116 atoms): 1,634 to 2,804 s each on 16 vCPUs (AMD EPYC, Intel Xeon).", "rev-vdW-DF2 relaxation of a slab in our DFT code (96 atoms): 72 s on 16 vCPUs (Intel Xeon).", "rev-vdW-DF2 single point on a slab in our DFT code, with a search for lower electronic states, 2 runs (96 atoms): 53 to 339 s each on 16 vCPUs (AMD EPYC, Intel Xeon).", "r²SCAN+rVV10 single point on a slab in our DFT code, with a search for lower electronic states (96 atoms): 141 s on 16 vCPUs (AMD EPYC).", "optB88-vdW single point on a slab in our DFT code, with a search for lower electronic states (96 atoms): 53 s on 16 vCPUs (AMD EPYC).", "RPBE single point on a slab in our DFT code, with a search for lower electronic states (96 atoms): 125 s on 16 vCPUs (Intel Xeon).", "searches for saddles and their ends with a learned potential, and not DFT (116 atoms): 19 s on one shared H100.", "rev-vdW-DF2 single point on a slab in our DFT code, with a search for lower electronic states (116 atoms): 468 s on 32 vCPUs (Intel Xeon).", "r²SCAN+rVV10 single point on a slab in our DFT code, with a search for lower electronic states (116 atoms): 312 s on 32 vCPUs (AMD EPYC).", "optB88-vdW single point on a slab in our DFT code, with a search for lower electronic states (116 atoms): 223 s on 32 vCPUs (AMD EPYC).", "RPBE single point on a slab in our DFT code, with a search for lower electronic states (116 atoms): 188 s on 32 vCPUs (AMD EPYC).", "rev-vdW-DF2 force constants of an adsorbate by finite differences in our DFT code, 4 runs (116 atoms): 668 to 1,487 s each on 16 vCPUs (AMD EPYC, Intel Xeon)."]}